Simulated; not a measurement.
{"formula": "SrNiSi2O6", "space_group": "C2/c", "property": "relaxed structure and formation energy", "method": {"name": "r²SCAN+U (U = 2.4 eV on Ni)", "program": "dft", "known_error": "On oxides and halides with a U in our tests, it missed measured formation enthalpies by 0.03 eV per atom and volumes by 1% on average. Its competing phases and elements may have used any of our builds. Put on one zero, their energies agreed within 0.13 meV per atom in nine of ten, but about one magnetic run in fifty ended in another state."}, "notes": ["A learned potential took the relaxation's first steps, and DFT finished it. No distortion of lower symmetry was looked for, except any that an order of spins or orbitals brings, so the crystal may be unstable against one.", "The hull is built from a list of measured and predicted phases of these elements, in the same method. Most of those were relaxed by a learned potential and then loosely by DFT, which in a few left the potential's cell as it was.", "The energies of the metals with a U, and of O₂, F₂ and Cl₂, each have a shift that is fitted to measured formation enthalpies.", "A label such as O1 counts that element's sites, in the structure's order.", "The formation energy is relative to fcc Sr (ferromagnetic in r²SCAN, unlike the real metal; the moments lower that metal by about 8 meV per Sr atom), Ni's fitted energy, diamond Si and O₂'s fitted energy.", "Our list of phases has no other structure of this formula, so none was compared.", "Its gap is called direct or indirect in the zone of the magnetic cell, which is twice as large as the crystal's primitive cell and folds its bands.", "In our tests on oxides of divalent Mn or Ni, the gap in r²SCAN with a U was mostly too narrow, by up to 1.8 eV.", "r²SCAN+U can choose the wrong magnetic order, or give one to a crystal that really has none."], "structure": {"cell": {"a": 9.822, "b": 9.184, "c": 5.261, "beta": 104.9}, "sites": [["Sr", "4e", 0, 0.1992, 0.25], ["Ni", "4e", 0, 0.5921, 0.25], ["Si", "8f", 0.2166, 0.0909, 0.7892], ["O", "8f", 0.1145, 0.4215, 0.1361], ["O", "8f", 0.1463, 0.2461, 0.7085], ["O", "8f", 0.1531, 0.0151, 0.0226]], "relaxed_in": "r²SCAN+U (U = 2.4 eV on Ni)", "before_relaxation": {"source": "a calculated one from the Open Quantum Materials Database", "space_group": "C2/c", "cell": {"a": 9.788, "b": 9.023, "c": 5.248, "beta": 105.16}, "sites": [["Sr", "4e", 0, 0.1976, 0.25], ["Ni", "4e", 0, 0.5916, 0.25], ["Si", "8f", 0.217, 0.0926, 0.7898], ["O", "8f", 0.1131, 0.421, 0.1354], ["O", "8f", 0.1476, 0.2517, 0.7067], ["O", "8f", 0.1507, 0.016, 0.0219]]}}, "values": {"formation_energy_eV_per_atom": -2.867, "energy_above_hull_meV_per_atom": 0, "band_gap_eV": 4.5, "gap_is_direct": false, "least_direct_gap_eV": 4.54, "density_g_per_cm3": 4.32, "volume_Å3_per_atom": 11.47, "magnetic_order": "antiferromagnetic", "kind_of_order_is_decided_in_this_method": true, "net_moment_μB_per_formula_unit": 0.0, "dimensions_of_bonding": 3, "is_polar": false, "nearest_neighbours_Å": {"Si–O": 1.59, "Ni–O": 2.06, "Sr–O": 2.48}, "neighbours": {"Sr": "8 O at 2.48 to 2.73 Å [4 more O at 3.46 to 3.53 Å]", "Ni": "6 O (2 at 2.06, 2 at 2.10 and 2 at 2.12 Å) [NiO₆ octahedron, angles 83 to 99°]", "Si": "4 O at 1.59 to 1.69 Å [SiO₄ tetrahedron, angles 104 to 119°]", "O1": "1 Si at 1.61 Å, 2 Ni at 2.06 and 2.10 Å and 1 Sr at 2.48 Å", "O2": "1 Si at 1.59 Å, 1 Ni at 2.12 Å (Si–O–Ni 149°) and 1 Sr at 2.51 Å", "O3": "2 Si at 1.67 and 1.69 Å (136° apart) and 2 Sr at 2.66 and 2.73 Å"}, "shortest_distances_of_other_pairs_Å": {"Si–Si": 3.12, "Ni–Ni": 3.13, "Ni–Si": 3.19, "Sr–Si": 3.23, "Sr–Ni": 3.26}, "lowest_mixture_of_other_formulas": [{"formula": "SrSiO3", "space_group": "C2/c", "share_of_atoms": 0.5, "formation_energy_eV_per_atom": -3.359, "structure_is_from": "the Materials Project"}, {"formula": "Ni2SiO4", "space_group": "Fd-3m", "share_of_atoms": 0.35, "formation_energy_eV_per_atom": -2.048, "structure_is_from": "the Materials Project"}, {"formula": "SiO2", "space_group": "P3_221", "share_of_atoms": 0.15, "formation_energy_eV_per_atom": -3.12, "structure_is_from": "the Materials Project"}], "energy_above_that_mixture_meV_per_atom": -2}, "notes_on_the_results": {"notes": ["Through its 8 O, Sr shares edges with 2 Sr, 3 Ni and 4 Si, and corners with 4 Si. Through its 6 O, Ni shares edges with 3 Sr and 2 Ni, and corners with 6 Si. Through its 4 O, Si shares edges with 2 Sr, and corners with 2 Sr, 3 Ni and 2 Si (Si–O–Si 136°).", "Occupations of the d shells' natural orbitals, out of 1 for each spin, with U = 2.4 eV on Ni: Ni, majority 1.00 × 5 and minority 1.00 × 3, 0.13, 0.11."]}, "run_times": {"relaxation_and_ground_state": ["The learned potential PET-OMat, first guess at the structure, which DFT may not use (20 atoms): 13 s on 4 vCPUs (AMD EPYC).", "r²SCAN+U single point, 7 runs (20 atoms): from 10 s (30 k-points, light settings) to 25 s (48 k-points, spin-polarised) on 4 vCPUs (AMD EPYC), summing to 1.8 min.", "r²SCAN+U single point, 10 runs (spin-polarised): from 9 s (40 atoms, 16 k-points, light settings) to 26 s (20 atoms, 180 k-points) on 16 vCPUs (AMD EPYC), summing to 2.2 min.", "r²SCAN+U relaxation (20 atoms, 48 k-points, spin-polarised, 5 steps): 15 s on 16 vCPUs (AMD EPYC).", "r²SCAN+U single point with band energies, 2 runs (40 atoms, 90 k-points, spin-polarised): 41 s (bands at 26 k-points) and 2.5 min (bands at 82 k-points) on 16 vCPUs (AMD EPYC).", "Together these used 98 vCPU-minutes."]}}